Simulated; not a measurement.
{"what": "Modifying a surface, as before an etch: added F, on a rearranged form of bare C54-TiSi₂(001)", "coverage": "12 F atoms in the cell, which is 7.7 per nm², or 3/2 for each (1×1) cell of the unreconstructed face", "series": "The coverage changes, through 1, 6, 8, 12, 18, 24, 36 and 48 in the cell.", "method": "Plane-wave PAW DFT in our DFT code, with a smooth cutoff centred on 570 eV, a Γ-centred 3×3 mesh, a dipole correction, and Gaussian smearing of 0.2 eV, extrapolated to zero. Slabs and gases were relaxed in r²SCAN+rVV10. RPBE and rev-vdW-DF2 are single points on the r²SCAN+rVV10 structures and lattice, and of those only rev-vdW-DF2 has dispersion. The cell keeps the untreated lattice, so a modified layer can be strained. Energies have no zero-point, thermal or spin–orbit terms, and none is a barrier. Each slab's energy had a search for lower electronic states, spin-polarised ones included. Each gas is the lowest of a few shapes, in each functional's own lowest spin, which needn't be the measured ground state.", "starting_surface": "Ti₃₂Si₆₄, over 156.7 Å². The slab was cut from the bulk crystal, with 4 atomic layers. The lowest 2 are held at the bulk's places. This four-layer slab takes a slight (2×1) distortion, which is calculated and not a measured one. All that, and any count in its name, describes the surface as it was first made. A further search with nothing added, on learned potentials and then in DFT, found a rearranged form, which is the start here. Its energy against the first, in eV a cell, is -1.05 in r²SCAN+rVV10, -0.67 in RPBE and -0.69 in rev-vdW-DF2. Back bonds broken: 12 Si–Ti and 5 Si–Si. New ones: 1 Ti–Ti, 6 Si–Si and 7 Si–Ti. Atoms other than H, N, O, S and halogens that lie over 1.2 Å from the first places that they best match: 5 Si (up to 3.8 Å; 1 lifted, by up to 1.5) and 2 Ti (up to 3.9 Å). Its top, from which heights count, lies 1.5 Å above the first form's. A real surface needn't have this form.", "search": "Basin hopping with short anneals, on the learned potentials PET-MAD-XS and PET-MAD-S (1.6), which have no spin, tried 8,698 structures, with the added atoms on the surface, in its bonds and beneath it. From the lowest, 200 more were tried on another learned potential. The lowest from a search that began on the surface as it was first made was a start and a candidate too. The lowest structures at a neighbouring coverage (after a further search) and with other added elements were also tried here, first on a learned potential. The surface's own atoms could move, but none was added or lost. A structure didn't count if a molecule had come off, if two like added atoms had bonded, if one lay among the held atoms, or if it stood over 6 Å above the starting top. DFT calculated 22 of them and relaxed 5, with PET-MAD-S choosing the optimiser's steps. DFT ranked them without spin, apart from the few that had a search for lower states, and then tried 18 of the others again with spin. The lowest in this cell needn't be the real surface's form, nor one that it can reach.", "known_errors": "This surface's values haven't been checked against measurements. On elemental metals, r²SCAN+rVV10 overbound 14 measured adatoms by a mean 12% of their bonds (0.41 eV), and RPBE erred by 5%. Against nine measured enthalpies of reactions among main-group gases, the bare electronic energies were off by a mean 2% (0.16 eV) in r²SCAN+rVV10, 8% in RPBE, 5% in rev-vdW-DF2 and 2% in HSE06. Against four of tungsten's fluorides, which also lack spin–orbit coupling, r²SCAN+rVV10 overbound by a mean 7% (0.9 eV). Removal energies haven't been checked against measurements, and aren't etch rates. They can jump by several eV between coverages, with how well the hole heals. Of about 1,600 whose remaining atoms another calculation also reached, a fifth were over 10% lower with the rest in its lowest known form. RPBE's removal energies can be far below the others'. In one test each on Si, TiN and HfO₂, relaxing the slabs in RPBE at its own volume raised them by 1, 5 and 19% (up to 0.65 eV), which closed under a fifth of that difference. A second search, twice as hard and from another seed, ended over 0.05 eV a cell above or below the first in 3 of 78 plain overlayers, and in 33 of 76 rebuilt layers. Those 33 differed by a median 3% of the mean reaction energy (0.04 eV), and four by over 10%. On the same structures and one k-point, VASP differed from our DFT code by a mean 0.7% in both 173 reaction energies (0.01 eV) and 100 removal energies (0.03 eV). Lower structures can still have been missed. A rebuilt layer's shift of levels depends on the structure that its search ended in, which all the methods share. In 76 such layers a second search moved it by a mean 22% (0.24 eV) in r²SCAN+rVV10, and by up to 2 eV, with a change of sign. It moved 78 plain overlayers' shifts by a mean 4%, and seven of those by 0.05 to 0.5 eV.", "lowest_structure_in_r²SCAN+rVV10": "Back bonds broken in the cell: 35. Added atoms that lie beneath a neighbour: 1. Atoms other than H, N, O, S and halogens that lie over 1.2 Å from the starting places that they best match: 10 Si (up to 3.4 Å; 1 lifted by over 1.5 Å, and at most 2.7) and 3 Ti (up to 4.4 Å). With so many moved, another matching of the atoms could give far fewer broken and new bonds. New bonds among the surface's own atoms: 2 Ti–Ti, 14 Si–Ti and 13 Si–Si.", "reaction_energies_eV (negative is downhill)": [{"reaction": "1/2 F₂(g) → F(surface)", "mean_from_the_starting_surface": {"r²SCAN+rVV10": -4.46, "RPBE": -3.87, "rev-vdW-DF2": -4.22}, "methods_on_its_sign": "they agree", "mean_from_8_to_12_in_the_cell": {"r²SCAN+rVV10": -4.19, "RPBE": -3.25, "rev-vdW-DF2": -3.76}}, {"reaction": "F(g) → F(surface)", "mean_from_the_starting_surface": {"r²SCAN+rVV10": -5.32, "RPBE": -4.85, "rev-vdW-DF2": -5.4}, "methods_on_its_sign": "they agree"}, {"reaction": "HF(g) → F(surface) + 1/2 H₂(g)", "mean_from_the_starting_surface": {"r²SCAN+rVV10": -1.65, "RPBE": -1.17, "rev-vdW-DF2": -1.51}, "methods_on_its_sign": "they agree"}], "taking_off_an_atom": {"about": "The energy to take one atom of the surface into the gas, alone or with ligands from within 5 Å. PET-MAD-S ranked up to 12 unlike atoms that have enough within that reach, mostly with only their own and the nearest others, and DFT relaxed what the easiest of those left behind. That had no further search, so each value is an upper bound on its reaction's energy in this cell. A lone atom was taken from a modified site. Bonds and moves are net changes, since a like atom can drop into the hole. Only these products were tried.", "from_this_surface": [{"leaves_as": "Ti(g)", "its_unpaired_electrons_in_r²SCAN+rVV10": 4, "energy_eV": {"r²SCAN+rVV10": 6.99, "RPBE": 6.58, "rev-vdW-DF2": 7.33}, "methods_on_the_sign": "they agree", "bonds_cut": {"Si–Ti": 6, "Ti–F": 2}, "atoms_tried": 7, "largest_move_of_the_rest_Å": 0.81}, {"leaves_as": "TiF₄(g)", "its_unpaired_electrons_in_r²SCAN+rVV10": 0, "energy_eV": {"r²SCAN+rVV10": 3.49, "RPBE": 1.07, "rev-vdW-DF2": 2.81}, "methods_on_the_sign": "they agree", "bonds_cut": {"Si–Ti": 5, "Ti–F": 6, "Si–F": 3}, "net_bonds_gained_by_the_rest": {"Si–Si": -1, "Si–Ti": 1}, "its_ligands": "It had 2 of its 4 ligands, but by the net change it left 1 of those behind, and took 3 from other atoms.", "atoms_tried": 4, "largest_move_of_the_rest_Å": 2.28}, {"leaves_as": "SiF₄(g)", "its_unpaired_electrons_in_r²SCAN+rVV10": 0, "energy_eV": {"r²SCAN+rVV10": 0.84, "RPBE": -0.39, "rev-vdW-DF2": 0.53}, "methods_on_the_sign": "they disagree, though the two with dispersion agree", "bonds_cut": {"Ti–F": 2, "Si–F": 1}, "its_ligands": "It had 4 of its 4 ligands already.", "atoms_tried": 11, "largest_move_of_the_rest_Å": 0.44}], "from_the_starting_surface": [{"leaves_as": "Ti(g)", "its_unpaired_electrons_in_r²SCAN+rVV10": 4, "energy_eV": {"r²SCAN+rVV10": 6.74, "RPBE": 6.46, "rev-vdW-DF2": 7.1}, "methods_on_the_sign": "they agree", "bonds_cut": {"Ti–Ti": 1, "Si–Ti": 6}, "atoms_tried": 8, "largest_move_of_the_rest_Å": 0.59}]}, "the_modified_layer": {"about": "All in r²SCAN+rVV10, as means over each group. For the surface's own atoms, two numbers are the values before and after the modification. Bonds are judged by distance. A back bond joins two of the starting surface's atoms, other than H and terminal groups, and counts as broken once it's 25% longer or another atom has gone into it. ICOHP (more negative for a stronger covalent bond, and not a bond energy) and the bond order ICOBI come from our DFT code's own, still provisional projection, and compare only between bonds of the same elements. Bader's charges are left out where their basins are in doubt. Löwdin's depend on the projection, and show only trends.", "added_atoms": [{"atoms": "4 F, bonded to 1 Si and 1 Ti", "height_over_those_Å": 0.99, "Bader_charge_e": -0.87, "Löwdin_charge_e": -0.45, "F–Ti": {"length_Å": 2.22, "ICOHP_eV": -1.69, "ICOBI": 0.17}, "F–Si": {"length_Å": 1.638, "ICOHP_eV": -7.73, "ICOBI": 0.57}}, {"atoms": "3 F, bonded to 1 Si", "height_over_those_Å": 1.07, "Bader_charge_e": -0.85, "Löwdin_charge_e": -0.47, "F–Si": {"length_Å": 1.578, "ICOHP_eV": -8.98, "ICOBI": 0.69}}, {"atoms": "2 F, bonded to 3 Ti", "height_over_those_Å": 0.67, "Bader_charge_e": -0.8, "Löwdin_charge_e": -0.48, "F–Ti": {"length_Å": 2.099, "range_Å": [2.06, 2.13], "ICOHP_eV": -2.34, "ICOBI": 0.26}}, {"atoms": "2 F, bonded to 2 Ti", "height_over_those_Å": 1.28, "Bader_charge_e": -0.77, "Löwdin_charge_e": -0.49, "F–Ti": {"length_Å": 2.023, "range_Å": [1.98, 2.09], "ICOHP_eV": -3.1, "ICOBI": 0.37}}, {"atoms": "1 F, bonded to 1 Si and 2 Ti, with at least one of those over 0.6 Å above it", "height_over_those_Å": 0.01, "Bader_charge_e": -0.86, "Löwdin_charge_e": -0.49, "F–Ti": {"length_Å": 2.295, "ICOHP_eV": -1.38, "ICOBI": 0.15}, "F–Si": {"length_Å": 1.797, "ICOHP_eV": -5.59, "ICOBI": 0.4}}], "lowest_and_highest_added_atom_over_the_starting_top_Å": [-1.6, 2.55], "mean_distance_to_the_nearest_like_added_atom_Å": {"F": 2.55}, "the_surface's_atoms": [{"atoms": "1 Si, bonded to 3 F of the added atoms", "rise_Å": 0.39, "Bader_charge_e": [-0.29, 1.95], "change_of_Löwdin_charge_e": 1.85, "back_bonds_an_atom": {"before": 4.0, "kept": 1.0, "broken": 3.0}, "kept_back_bonds": {"to": "Si", "length_Å": [2.378, 2.317], "ICOHP_eV": [-4.99, -6.29], "ICOBI": [0.809, 0.832]}}, {"atoms": "1 lifted Si, bonded to 5 F of the added atoms", "rise_Å": 2.67, "Bader_charge_e": [-0.63, 3.4], "change_of_Löwdin_charge_e": 2.24, "back_bonds_an_atom": {"before": 7.0, "kept": 0.0, "broken": 7.0}}, {"atoms": "6 Ti, bonded to 1 F of the added atoms", "rise_Å": 0.05, "Bader_charge_e": [1.25, 1.35], "change_of_Löwdin_charge_e": 0.11, "back_bonds_an_atom": {"before": 7.5, "kept": 5.2, "broken": 2.3, "new": {"Ti": 0.8, "Si": 1.8}}, "kept_back_bonds": {"to": "Si, Ti", "length_Å": [2.653, 2.694], "ICOHP_eV": [-1.8, -1.67], "ICOBI": [0.365, 0.347]}}, {"atoms": "2 Ti, bonded to 2 F of the added atoms", "rise_Å": 0.01, "Bader_charge_e": [1.23, 1.4], "change_of_Löwdin_charge_e": 0.09, "back_bonds_an_atom": {"before": 7.0, "kept": 5.5, "broken": 1.5, "new": {"Si": 0.5}}, "kept_back_bonds": {"to": "Si, Ti", "length_Å": [2.671, 2.634], "ICOHP_eV": [-1.83, -2.02], "ICOBI": [0.4, 0.444]}}, {"atoms": "2 Ti, bonded to 3 F of the added atoms", "rise_Å": 0.02, "Bader_charge_e": [1.27, 1.48], "change_of_Löwdin_charge_e": 0.15, "back_bonds_an_atom": {"before": 6.5, "kept": 4.0, "broken": 2.5, "new": {"Si": 1.0}}, "kept_back_bonds": {"to": "Si", "length_Å": [2.61, 2.567], "ICOHP_eV": [-2.0, -2.33], "ICOBI": [0.429, 0.519]}}], "broken_back_bonds_in_the_cell": 35}, "levels_eV": {"work_function_before_and_after": {"r²SCAN+rVV10": [4.5, 4.93], "RPBE": [4.3, 4.75], "rev-vdW-DF2": [4.58, 5.04]}, "its_change": {"r²SCAN+rVV10": 0.43, "RPBE": 0.45, "rev-vdW-DF2": 0.46}}, "other_structures": {"others_that_r²SCAN+rVV10_relaxed_to_within_0.01_to_0.2_eV_a_cell": 1, "some_with_other_sites_or_bonds (which needn't be the next lowest)": [{"r²SCAN+rVV10_energy_above_this_one_eV_a_cell": 0.2, "added_atoms": "6 F bonded to 1 Ti; 3 F bonded to 1 Si; 2 F bonded to 2 Ti; 1 F bonded to 1 Si and 1 Ti, with at least one of those over 0.6 Å above it. Broken bonds of the surface's own: 17. New ones: 14."}, {"r²SCAN+rVV10_energy_above_this_one_eV_a_cell": 0.5, "added_atoms": "6 F bonded to 1 Ti; 4 F bonded to 1 Si and 1 Ti; 2 F bonded to 1 Si. Broken bonds of the surface's own: 16. New ones: 20."}]}, "structure": {"about": "Relaxed in r²SCAN+rVV10, in Cartesian Å, and without its 48 deepest atoms.", "cell": [[12.547, 0.0, 0.0], [-1.763, 12.492, 0.0], [0.0, 0.0, 26.0]], "added": ["F 10.79 7.00 12.53", "F 5.59 11.55 11.72", "F 9.18 8.40 11.44", "F -0.72 7.96 10.63", "F 10.00 5.86 10.61", "F 7.82 11.23 10.55", "F 6.16 9.43 10.45", "F 5.56 0.54 9.89", "F 1.56 4.08 9.60", "F 9.97 7.74 9.33", "F 7.99 9.46 8.41", "F 11.62 6.29 8.37"], "others": ["Si 10.34 7.40 11.06", "Si 6.21 11.06 10.36", "Si 7.91 3.86 8.91", "Si 11.70 0.93 8.90", "Si 0.94 10.36 8.88", "Si 4.42 6.90 8.83", "Ti 6.40 1.88 8.52", "Ti 2.67 12.12 8.48", "Ti -0.56 8.38 8.47", "Si 9.15 1.42 8.47", "Ti 2.91 4.98 8.45", "Si 11.02 10.80 8.44", "Ti 9.61 5.64 8.44", "Si 5.49 4.39 8.44", "Si 1.83 0.18 8.42", "Ti 8.48 11.50 8.42", "Ti 0.86 2.65 8.41", "Si 7.11 6.27 8.39", "Ti 6.06 8.68 8.38", "Si 10.86 3.29 8.32", "Si 3.63 9.53 8.28", "Si 5.78 11.86 8.23", "Si 1.91 7.40 8.22", "Si 3.77 2.20 8.14", "Ti 10.77 1.49 6.33", "Si 8.02 2.00 6.32", "Ti 7.19 4.62 6.32", "Ti 0.08 10.94 6.32", "Ti 11.56 6.35 6.32", "Ti 3.67 7.80 6.31", "Si 5.39 9.94 6.30", "Si 9.91 11.36 6.30", "Si 10.78 8.94 6.30", "Ti 8.06 9.40 6.30", "Si 4.45 5.13 6.30", "Si 1.80 5.76 6.29", "Si -0.06 3.68 6.29", "Si 0.94 1.08 6.29", "Si 9.87 4.20 6.29", "Si 6.35 7.25 6.29", "Si 8.91 6.77 6.28", "Si 2.73 10.50 6.28", "Si 0.82 8.36 6.27", "Si 5.36 2.62 6.27", "Si 3.56 0.59 6.26", "Si 7.23 11.98 6.25", "Ti 6.23 0.05 6.21", "Ti 2.60 3.22 6.20"]}, "run_times": ["r²SCAN+rVV10 relaxation of the starting surface in our DFT code, with other functionals' single points, 2 runs (96 atoms): 1,681 to 2,673 s each on 16 vCPUs (AMD EPYC, Intel Xeon).", "r²SCAN+rVV10 relaxations of a gas in our DFT code, with other functionals' single points, 7 runs (1 to 5 atoms): 29 to 1,851 s each on 8 vCPUs (AMD EPYC).", "r²SCAN+rVV10 relaxations with the treatment undone, in our DFT code (96 atoms): 142 s on 32 vCPUs (AMD EPYC).", "r²SCAN+rVV10 relaxations of the surfaces that products leave behind, in our DFT code, with other functionals' single points, 2 runs (95 to 107 atoms): 4,772 to 5,393 s each on 32 vCPUs (AMD EPYC, Intel Xeon).", "basin hopping on the learned potentials PET-MAD-XS and PET-MAD-S (1.6), 4 runs (108 atoms): 2,890 to 5,596 s each on 16 vCPUs (AMD EPYC).", "random changes to structures, with no calculation: 7 s on 4 vCPUs (AMD EPYC).", "relaxations with a learned potential, and not DFT, 3 runs (108 atoms): 2 to 32 s each on one shared H100.", "r²SCAN+rVV10 relaxations of a coverage's candidates in our DFT code, with other functionals' single points, 2 runs (108 atoms): 7,235 to 9,274 s each on 32 vCPUs (Intel Xeon)."]}